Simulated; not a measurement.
{"formula": "SrAg2Si2", "space_group": "I4/mmm", "property": "Raman spectrum", "method": {"name": "harmonic modes at Γ, from force constants by perturbation theory in r²SCAN", "program": "The DFT code, with our own scripts for the modes and their symmetries", "known_error": "In our tests on 8 metals, half of 23 measured Raman lines were met within 2.1%, but three were 13 to 15% off."}, "notes": ["Only a few kinds of bond are examined in naming a mode's motion, so it may also stretch others.", "The lines' areas aren't calculated.", "The k-points can move a metal's low modes far: in our tests a denser mesh raised one by half in one metal, and made a large imaginary one real in another."], "caution": "Some of these results are doubtful; see the notes after them.", "values": {"lines_allowed_by_symmetry": 4, "strongest_line_cm-1": null, "strongest_line_percent_of_area": null, "strongest_line_efficiency_1e-9_per_cm_per_sr": null, "total_efficiency_1e-9_per_cm_per_sr": null, "lines": [{"frequency_cm-1": 87, "symmetry": "Eg", "kinetic_energy_and_motion": "Ag 93%"}, {"frequency_cm-1": 93, "symmetry": "B1g", "kinetic_energy_and_motion": "Ag 100%"}, {"frequency_cm-1": 255, "symmetry": "Eg", "kinetic_energy_and_motion": "Si 93%; turns Si₂ groups"}, {"frequency_cm-1": 410, "symmetry": "A1g", "kinetic_energy_and_motion": "Si 100%; stretches Si–Si"}], "optical_modes_by_where_symmetry_allows_them": {"Raman": "A1g + B1g + 2Eg", "infrared": "2A2u + 2Eu"}}, "structure": {"cell": {"a": 4.386, "c": 10.506}, "sites": [["Sr", "2a", 0, 0, 0], ["Ag", "4d", 0, 0.5, 0.25], ["Si", "4e", 0, 0, 0.3891]], "relaxed_in": "r²SCAN", "starting_structure": "a measured one from the Crystallography Open Database"}, "ground_state": {"method": "r²SCAN", "program": "dft", "energy_above_hull_meV_per_atom": 9, "magnetic_order": "none"}, "notes_on_the_results": {"notes": ["In r²SCAN the crystal has no gap, so any laser would be in resonance.", "A separate calculation of its harmonic spectrum, by frozen waves, found no imaginary mode at its own wavevectors."]}, "run_times": {"this_property": ["r²SCAN DFPT Γ-point phonons with their ground state (5 atoms, 864 k-points): 1.8 min on 16 vCPUs (Intel Xeon)."]}}